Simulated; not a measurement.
{"formula": "C18H15ClN2O2", "space_group": "P-1", "property": "Bader charges", "method": {"name": "r²SCAN+rVV10, with Bader's analysis of the density", "program": "our DFT code", "known_error": "In our tests on over 100 crystals, our DFT code's and VASP's mean charges of an element differed by 0.01 e in the median, and by about 0.3 e at most, in perchlorates, where our DFT code's match a calculation with all the electrons."}, "notes": ["Sites are numbered by element in the order of the structure's list, and are given only where an element's atoms differ by 0.05 e or more.", "A Bader charge is not an oxidation state: in a salt it's usually smaller, and in an alloy it also counts how the atoms share the space.", "Our own script averages the atoms' charges, and gives any maximum of the density on a bond between two like atoms of a non-metal or metalloid to those atoms.", "The remaining notes are on the crystal's structure and ground state.", "In a crystal of molecules, the gap in r²SCAN+rVV10 was typically 35 to 45% narrower than by G₀W₀ in our tests."], "values": {"mean_charges_e": {"C": 0.22, "H": 0.09, "O": -1.23, "N": -1.28, "Cl": -0.23}, "charges_of_unlike_sites_e": {"C1": 1.5, "C2": 0.0, "C3": 0.0, "C4": 0.0, "C5": 0.42, "C6": 0.03, "C7": 0.32, "C8": 0.05, "C9": -0.04, "C10": -0.05, "C11": -0.05, "C12": -0.05, "C13": 0.33, "C14": 1.53, "C15": -0.05, "C16": 0.02, "C17": -0.05, "C18": 0.02, "H1": 0.09, "H2": 0.04, "H3": 0.08, "H4": 0.04, "H5": 0.05, "H6": 0.09, "H7": 0.09, "H8": 0.04, "H9": 0.48, "H10": 0.02, "H11": 0.03, "H12": 0.06, "H13": 0.03, "H14": 0.1, "H15": 0.06, "N1": -1.24, "N2": -1.32}, "mean_basin_volumes_Å3": {"C": 9.5, "H": 6.5, "O": 17.7, "N": 11.3, "Cl": 30.3}}, "structure": {"cell": {"a": 8.586, "b": 9.1, "c": 9.711, "alpha": 86.42, "beta": 72.4, "gamma": 88.18}, "sites": [["C", "2i", -0.0089, 0.2491, 0.0377], ["C", "2i", 0.0215, 0.653, 0.8426], ["C", "2i", 0.054, 0.5603, 0.2581], ["C", "2i", 0.0821, 0.4556, 0.6223], ["C", "2i", 0.089, 0.4602, 0.1489], ["C", "2i", 0.1589, 0.669, 0.721], ["C", "2i", 0.1664, 0.125, 0.8276], ["C", "2i", 0.1855, 0.5739, 0.6104], ["C", "2i", 0.1845, 0.986, 0.3468], ["C", "2i", 0.1964, 0.0399, 0.2074], ["C", "2i", 0.259, 0.0596, 0.431], ["C", "2i", 0.2809, 0.1695, 0.151], ["C", "2i", 0.2944, 0.2226, 0.9962], ["C", "2i", 0.3423, 0.3852, 0.9617], ["C", "2i", 0.3466, 0.1867, 0.3741], ["C", "2i", 0.3499, 0.1359, 0.7564], ["C", "2i", 0.3573, 0.2423, 0.2344], ["C", "2i", 0.4147, 0.1267, 0.8863], ["H", "2i", 0.107, 0.3796, 0.5364], ["H", "2i", 0.0925, 0.1754, 0.7634], ["H", "2i", 0.1384, 0.6492, 0.2484], ["H", "2i", 0.1177, 0.8858, 0.3906], ["H", "2i", 0.1299, 0.0106, 0.8576], ["H", "2i", 0.1425, 0.9796, 0.1406], ["H", "2i", 0.2439, 0.7562, 0.7156], ["H", "2i", 0.249, 0.0167, 0.5399], ["H", "2i", 0.2654, 0.592, 0.0126], ["H", "2i", 0.3797, 0.2417, 0.6959], ["H", "2i", 0.3998, 0.0481, 0.6836], ["H", "2i", 0.4062, 0.2446, 0.4382], ["H", "2i", 0.4075, 0.0134, 0.9316], ["H", "2i", 0.4235, 0.3435, 0.193], ["H", "2i", 0.4609, 0.8347, 0.1371], ["O", "2i", 0.1336, 0.7896, 0.9894], ["O", "2i", 0.4701, 0.4243, 0.8725], ["N", "2i", 0.141, 0.2057, 0.959], ["N", "2i", 0.2305, 0.485, 0.0332], ["Cl", "2i", 0.3441, 0.6027, 0.4518]], "relaxed_in": "r²SCAN+rVV10", "starting_structure": "a measured one from the Crystallography Open Database"}, "ground_state": {"method": "r²SCAN+rVV10", "program": "our DFT code", "energy_above_hull_meV_per_atom": 215, "magnetic_order": "none"}, "notes_on_the_results": {"notes": ["The remaining notes are on the crystal's structure and ground state.", "Its volume ends 7% smaller than in the measured structure from which it began. The calculation leaves out thermal and zero-point expansion."]}, "run_times": {"this_property": ["Our DFT code, r²SCAN+rVV10 single point with Bader charges (76 atoms, 60 k-points): 44 s on 16 vCPUs (AMD EPYC)."]}}